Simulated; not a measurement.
{"material": "amorphous SiO₂/largely crystalline HfO₂ with an oxide layer of 50% Gd and 50% La, at 10.9×10¹⁴ cations/cm²", "family": "thinner and thicker dipole layers between amorphous silica and largely crystalline hafnia", "design": {"dopant": "Gd", "codopant": "La", "share": 50, "cations": 12}, "added_cations_1e14_per_cm2": {"Gd": 5.44, "La": 5.44}, "method": "Learned potentials made this structure. NEP89 quenched the two films, and PET-MAD relaxed them, and then, with every mass set to 25 u, melted the middle of the stack at 5000 K, held it at 3200 K for 4.5 ps, cooled it to 1400 K in 9 ps and then to 100 K, and relaxed it. r²SCAN in VASP at 420 eV (PAW, Γ point, dipole correction) then relaxed it for up to 12 steps, towards 0.12 eV/Å. Atoms tagged 0 stayed where the potentials put them, and those tagged 2 moved as one body. A threshold shift is the vacuum step of a blank, which is the same stack with a layer of HfO₂, less this stack's. The learned potential is poor for open 4f shells, so it melted Y in place of Gd, and only the DFT relaxation tells the two apart. There Gd is trivalent, with its 4f electrons held in the core, so their levels are left out of the gap. Our DFT code has no PAW file of Eu, Gd or Yb with 4f in the core, so VASP calculated these cells. The undoped ones are our DFT code's. The blank's layer has as many cations as this one. What HSE06 adds to the blank is taken from a blank with eight. No cell was tested for whether bonds still join the silica to the hafnia.", "check_against_measurements": "At this dose the method failed its check. With La, Al and Y, mean shifts from the blank were 0.37 V off, where predicting no shift gives 0.29, though the three came out in the measured order. From the stack with no layer, which wasn't the check's zero, they were 0.20 V off. The measured values were interpolated or scaled from other doses, and the other elements and quantities are unchecked at this one. Measured with Gd alone, in other stacks: about −0.35 V from a cap of unknown dose, though +0.11 V without the gate's silicon overlayer (Caraveo-Frescas et al., Applied Physics Letters, 2012). Measured with La alone, in other stacks: −55 mV for each 10¹⁴/cm² (Suarez-Segovia et al., IEEE Electron Device Letters), and −0.35 V from a cap of unknown dose (Sato et al., VLSI Symposium 2008).", "limits": "There is no silicon channel, gate metal or fixed charge, and the layer was put at the interface by hand. The potentials have no explicit long-range electrostatics. PET-MAD's energies favour large dipoles more than r²SCAN's do, so it probably exaggerates differences between layers. The slab's free faces can set its gap. The melt's height is fixed by an assumed volume for each oxide, which the added thickness mostly repeats.", "note": "This is one small glass. Its step scatters from glass to glass by 0.6 to 1.2 V, depending on the layer, so only the mean of many is a prediction. A state's shares are of its weight inside VASP's PAW spheres, and another division would give other shares.", "zero_of_the_shifts": "The blank only adds HfO₂ to HfO₂, which should shift nothing, yet its vacuum step lies 0.41 ± 0.05 V from that of the stack with no layer, for an unknown cause. So the zero of these shifts is unsure by about that much, and those from the blank were mostly more negative than the measured ones.", "threshold_shift_of_all_cells_V": {"mean": -0.717, "standard_error": 0.077, "cells": 127, "mean_from_the_stack_with_no_layer": -0.307}, "r2SCAN": {"vacuum_step_hafnia_less_silica_eV": -1.543, "slab_gap_eV": 3.528, "highest_filled_state_shares": {"O": 0.85, "Si": 0.0, "Hf": 0.08, "Gd": 0.05, "La": 0.01}, "lowest_empty_state_shares": {"O": 0.24, "Si": 0.0, "Hf": 0.76, "Gd": 0.0, "La": 0.0}, "threshold_shift_V": -0.174, "largest_force_left_eV_per_angstrom": 0.14, "dopants": {"Gd": {"effective_coordination_number": 5.67, "oxygen_bond_angstrom": 2.307, "share_of_its_oxygens_on_Si": 0.31, "share_of_its_oxygens_on_Hf": 0.62}, "La": {"effective_coordination_number": 5.15, "oxygen_bond_angstrom": 2.412, "share_of_its_oxygens_on_Si": 0.43, "share_of_its_oxygens_on_Hf": 0.54}}, "Si_O_Si_bridges": 41, "oxygens_on_one_Si": 14, "O_O_bonds": 0}, "structure_from_the_learned_potentials": {"cell_angstrom": [10.5, 10.5, 31.0], "elements": "O O Si O O O O O O Si Si Si Si O O Si O Si O O O Si Si O O Si O O Si O O O O Si O Si Si O O Si O O O O O O O O Si O O O Si O O O O Si Si Si Si O Si Si O O O O O Si O O Hf O O Hf O Hf Hf O O O Hf Hf O O Hf O Hf O Hf O O O Hf O Hf O O O O O Hf O O O O O O O O O O O O O O O O Hf O O Hf Hf O O O Hf O O Hf Hf O O O Hf O O Hf Hf O Hf Hf Hf O O O Gd O O Gd O O O O La O O O La Gd La La O Gd La Gd Gd O O La O O O", "tags": "110010010100100011101110111010101001111001101001011001010110000100111010212121212121211122222212111112212222111211112111111211222211222212212122111111111111111111111111111111", "positions_angstrom": [[8.069, 5.732, 12.014], [4.486, 8.66, 9.994], [0.344, 5.976, 6.284], [9.718, 9.804, 5.473], [4.826, 5.545, 12.706], [4.152, 6.838, 7.971], [7.251, 0.693, 5.357], [9.484, 4.203, 10.459], [0.529, 8.757, 7.591], [4.42, 1.75, 11.91], [0.458, 9.596, 8.963], [3.5, 6.407, 6.544], [3.746, 5.467, 11.541], [6.832, 5.11, 6.834], [0.654, 3.058, 8.016], [5.507, 4.121, 6.702], [7.096, 10.422, 9.798], [8.596, 0.283, 10.298], [7.831, 5.716, 9.18], [6.113, 8.684, 7.977], [1.063, 2.288, 10.629], [5.274, 3.75, 9.815], [8.038, 4.894, 10.593], [4.323, 5.068, 6.087], [8.43, 0.385, 11.885], [1.845, 8.123, 11.268], [2.729, 4.313, 12.014], [5.189, 3.599, 8.21], [0.189, 2.058, 9.268], [5.562, 2.706, 5.83], [4.907, 0.224, 11.722], [8.28, 10.356, 7.56], [5.066, 2.628, 13.08], [6.818, 10.139, 8.244], [4.544, 0.043, 5.441], [1.256, 1.909, 12.199], [5.144, 8.086, 14.117], [0.612, 8.337, 14.733], [9.604, 9.557, 9.896], [5.759, 1.071, 5.994], [3.595, 9.379, 7.591], [5.295, 8.24, 12.486], [4.452, 5.102, 10.138], [9.48, 6.137, 7.214], [3.601, 8.153, 14.651], [8.721, 3.647, 7.564], [3.735, 7.748, 5.582], [1.596, 8.872, 9.858], [0.486, 8.895, 5.957], [9.153, 1.699, 9.71], [5.859, 6.759, 14.742], [1.92, 6.02, 6.762], [4.563, 8.34, 8.395], [6.735, 3.854, 10.576], [1.916, 9.595, 5.512], [4.529, 2.45, 10.458], [0.292, 7.362, 5.388], [4.434, 9.203, 11.52], [5.768, 9.935, 16.234], [8.717, 0.44, 6.089], [3.476, 9.358, 5.963], [0.119, 4.393, 5.805], [10.071, 3.192, 6.8], [9.238, 0.704, 13.249], [9.642, 1.796, 6.087], [0.574, 0.648, 8.587], [0.454, 7.677, 11.927], [2.86, 9.141, 12.052], [2.833, 1.554, 12.492], [8.234, 5.179, 7.701], [0.832, 10.204, 16.795], [5.866, 0.78, 7.59], [6.665, 5.837, 24.116], [6.484, 8.71, 21.591], [4.916, 6.951, 23.825], [8.341, 5.34, 20.838], [6.664, 4.464, 25.588], [6.025, 3.275, 22.004], [1.417, 3.174, 25.216], [9.575, 7.794, 17.898], [3.167, 4.465, 25.587], [6.746, 1.361, 22.045], [8.416, 8.424, 25.212], [8.917, 6.104, 16.967], [1.418, 9.679, 23.63], [5.098, 8.699, 17.098], [8.598, 1.472, 20.95], [10.079, 0.635, 22.015], [3.165, 5.837, 24.114], [3.165, 9.714, 25.588], [10.166, 0.591, 24.112], [10.166, 4.467, 25.589], [3.166, 2.024, 25.643], [6.666, 7.274, 25.641], [3.376, 1.463, 20.22], [1.417, 4.428, 23.633], [8.357, 3.117, 17.945], [10.372, 8.534, 21.077], [7.678, 3.347, 20.779], [4.608, 4.62, 18.237], [5.877, 9.449, 14.678], [8.414, 4.429, 23.634], [8.416, 3.173, 25.216], [7.248, 10.063, 16.939], [10.166, 2.026, 25.64], [3.165, 7.273, 25.639], [4.916, 1.702, 23.826], [10.166, 7.276, 25.64], [9.052, 9.882, 14.154], [4.855, 0.795, 16.309], [3.208, 2.132, 18.314], [8.414, 9.678, 23.628], [6.581, 2.363, 18.052], [1.794, 2.276, 15.595], [4.779, 7.147, 19.747], [3.106, 0.362, 22.028], [8.415, 6.953, 23.825], [3.225, 5.511, 22.007], [6.584, 5.326, 21.929], [1.254, 6.546, 15.406], [2.226, 7.254, 17.039], [8.199, 10.202, 20.19], [1.261, 9.92, 21.444], [6.665, 0.588, 24.116], [1.646, 0.384, 19.719], [2.106, 5.467, 19.71], [10.165, 9.717, 25.582], [1.417, 8.424, 25.212], [4.915, 9.675, 23.631], [1.417, 1.705, 23.826], [8.434, 8.783, 21.603], [4.103, 5.363, 20.022], [4.917, 4.426, 23.631], [6.667, 2.024, 25.642], [6.666, 9.715, 25.587], [4.916, 8.421, 25.215], [8.558, 7.365, 15.475], [8.416, 1.704, 23.825], [3.165, 0.588, 24.117], [1.518, 4.583, 21.485], [1.415, 6.954, 23.824], [4.835, 2.687, 17.236], [10.165, 5.839, 24.117], [4.917, 3.173, 25.214], [4.904, 3.82, 15.592], [8.873, 2.119, 13.887], [8.123, 4.355, 16.172], [9.285, 9.392, 16.333], [8.136, 7.214, 20.385], [8.553, 5.019, 18.791], [3.155, 3.448, 14.167], [9.549, 2.159, 19.335], [0.17, 5.333, 16.632], [2.739, 5.402, 14.97], [4.628, 3.244, 20.699], [6.503, 4.584, 13.781], [10.409, 5.688, 13.97], [10.136, 5.394, 21.778], [0.856, 3.158, 13.132], [1.156, 7.611, 19.051], [9.314, 7.661, 13.444], [6.375, 8.985, 19.069], [2.164, 10.032, 14.944], [2.411, 8.402, 20.868], [1.035, 1.579, 17.805], [0.552, 5.134, 11.75], [4.388, 8.918, 21.56], [10.217, 3.415, 15.066], [1.932, 2.812, 20.966], [4.719, 10.437, 19.939], [4.352, 6.38, 16.58], [9.677, 2.205, 16.777], [0.391, 0.649, 12.784], [2.684, 6.702, 11.159]]}, "structure_after_r2SCAN": {"cell_angstrom": [10.5, 10.5, 31.0], "elements": "O O Si O O O O O O Si Si Si Si O O Si O Si O O O Si Si O O Si O O Si O O O O Si O Si Si O O Si O O O O O O O O Si O O O Si O O O O Si Si Si Si O Si Si O O O O O Si O O Hf O O Hf O Hf Hf O O O Hf Hf O O Hf O Hf O Hf O O O Hf O Hf O O O O O Hf O O O O O O O O O O O O O O O O Hf O O Hf Hf O O O Hf O O Hf Hf O O O Hf O O Hf Hf O Hf Hf Hf O O O Gd O O Gd O O O O La O O O La Gd La La O Gd La Gd Gd O O La O O O", "tags": "110010010100100011101110111010101001111001101001011001010110000100111010212121212121211122222212111112212222111211112111111211222211222212212122111111111111111111111111111111", "positions_angstrom": [[8.099, 5.736, 11.99], [4.484, 8.65, 9.99], [0.344, 5.976, 6.284], [9.718, 9.804, 5.473], [4.786, 5.52, 12.738], [4.152, 6.838, 7.971], [7.251, 0.693, 5.357], [9.5, 4.21, 10.409], [0.529, 8.757, 7.591], [4.421, 1.745, 11.888], [0.458, 9.596, 8.963], [3.5, 6.407, 6.544], [3.752, 5.472, 11.527], [6.832, 5.11, 6.834], [0.654, 3.058, 8.016], [5.507, 4.121, 6.702], [7.088, 10.42, 9.796], [8.59, 0.27, 10.3], [7.825, 5.731, 9.171], [6.113, 8.684, 7.977], [1.076, 2.294, 10.609], [5.289, 3.755, 9.813], [8.052, 4.9, 10.574], [4.323, 5.068, 6.087], [8.415, 0.332, 11.886], [1.866, 8.121, 11.265], [2.715, 4.316, 11.947], [5.189, 3.599, 8.21], [0.185, 2.06, 9.268], [5.562, 2.706, 5.83], [4.916, 0.226, 11.695], [8.28, 10.356, 7.56], [5.081, 2.612, 13.06], [6.818, 10.139, 8.244], [4.544, 0.043, 5.441], [1.262, 1.909, 12.175], [5.356, 8.137, 14.081], [0.69, 8.325, 14.664], [9.595, 9.544, 9.88], [5.759, 1.071, 5.994], [3.595, 9.379, 7.591], [5.422, 8.279, 12.446], [4.502, 5.127, 10.142], [9.48, 6.137, 7.214], [3.826, 8.234, 14.63], [8.721, 3.647, 7.564], [3.735, 7.748, 5.582], [1.608, 8.898, 9.868], [0.486, 8.895, 5.957], [9.152, 1.688, 9.722], [6.046, 6.782, 14.668], [1.92, 6.02, 6.762], [4.563, 8.34, 8.395], [6.757, 3.856, 10.567], [1.916, 9.595, 5.512], [4.533, 2.463, 10.446], [0.292, 7.362, 5.388], [4.472, 9.196, 11.514], [5.89, 9.975, 16.203], [8.717, 0.44, 6.089], [3.476, 9.358, 5.963], [0.119, 4.393, 5.805], [10.071, 3.192, 6.8], [9.242, 0.69, 13.232], [9.642, 1.796, 6.087], [0.574, 0.648, 8.587], [0.468, 7.669, 11.909], [2.904, 9.102, 12.075], [2.837, 1.55, 12.46], [8.234, 5.179, 7.701], [0.941, 10.2, 16.783], [5.866, 0.78, 7.59], [6.734, 5.796, 24.056], [6.572, 8.705, 21.504], [4.985, 6.909, 23.766], [8.41, 5.271, 20.844], [6.733, 4.423, 25.529], [6.081, 3.233, 21.971], [1.487, 3.132, 25.157], [9.561, 7.796, 17.952], [3.236, 4.423, 25.527], [6.803, 1.316, 22.015], [8.485, 8.382, 25.152], [8.926, 6.097, 17.034], [1.488, 9.637, 23.57], [5.234, 8.697, 17.027], [8.656, 1.435, 20.92], [10.162, 0.635, 21.973], [3.234, 5.796, 24.054], [3.234, 9.673, 25.528], [10.235, 0.549, 24.052], [10.235, 4.425, 25.529], [3.235, 1.982, 25.583], [6.735, 7.232, 25.581], [3.473, 1.426, 20.163], [1.486, 4.387, 23.573], [8.378, 3.083, 17.909], [10.425, 8.579, 20.992], [7.735, 3.302, 20.798], [4.613, 4.633, 18.144], [6.119, 9.48, 14.653], [8.483, 4.387, 23.574], [8.485, 3.132, 25.156], [7.332, 10.135, 16.976], [10.235, 1.984, 25.581], [3.234, 7.232, 25.579], [4.985, 1.661, 23.766], [10.235, 7.235, 25.58], [9.104, 9.875, 14.151], [4.943, 0.812, 16.245], [3.311, 2.115, 18.287], [8.483, 9.637, 23.568], [6.574, 2.418, 18.024], [1.824, 2.401, 15.637], [4.857, 7.089, 19.712], [3.172, 0.337, 21.985], [8.484, 6.912, 23.765], [3.299, 5.49, 21.96], [6.648, 5.284, 21.913], [1.179, 6.536, 15.409], [2.245, 7.309, 16.95], [8.278, 10.172, 20.166], [1.336, 9.931, 21.377], [6.735, 0.546, 24.056], [1.741, 0.4, 19.689], [2.165, 5.434, 19.668], [10.234, 9.675, 25.522], [1.486, 8.382, 25.153], [4.985, 9.634, 23.572], [1.486, 1.664, 23.766], [8.511, 8.73, 21.571], [4.164, 5.313, 19.953], [4.986, 4.385, 23.571], [6.736, 1.982, 25.582], [6.736, 9.673, 25.528], [4.986, 8.38, 25.155], [8.733, 7.347, 15.515], [8.485, 1.663, 23.765], [3.235, 0.546, 24.057], [1.596, 4.558, 21.437], [1.485, 6.912, 23.764], [4.863, 2.712, 17.164], [10.234, 5.797, 24.057], [4.986, 3.131, 25.154], [4.943, 3.879, 15.536], [8.865, 2.116, 13.846], [8.154, 4.361, 16.212], [9.368, 9.425, 16.343], [8.237, 7.139, 20.41], [8.591, 4.957, 18.817], [3.158, 3.514, 14.122], [9.58, 2.17, 19.328], [0.177, 5.338, 16.703], [2.708, 5.498, 14.908], [4.721, 3.219, 20.637], [6.527, 4.514, 13.731], [10.394, 5.668, 13.959], [10.216, 5.353, 21.755], [0.868, 3.158, 13.111], [1.183, 7.561, 19.012], [9.26, 7.649, 13.399], [6.468, 8.954, 19.033], [2.265, 9.952, 14.938], [2.432, 8.39, 20.774], [1.089, 1.609, 17.778], [0.543, 5.137, 11.738], [4.44, 8.815, 21.514], [10.217, 3.413, 15.056], [2.05, 2.804, 20.931], [4.775, 10.382, 19.894], [4.366, 6.41, 16.454], [9.654, 2.126, 16.745], [0.38, 0.656, 12.734], [2.701, 6.706, 11.13]]}, "run_times": ["melt and quench of 2 cells with the learned potential PET-MAD, 64 runs (174 atoms): 2,532 to 4,941 s each on 4 vCPUs (AMD EPYC, Intel Xeon).", "r²SCAN relaxation in VASP, 127 runs (174 atoms): 2,236 to 8,205 s each on 16 vCPUs (AMD EPYC, Intel Xeon).", "HSE06 single point in VASP, 4 runs (174 atoms): 1,864 to 2,504 s each on 16 vCPUs (AMD EPYC, Intel Xeon)."]}